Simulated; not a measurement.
{"formula": "Ag4MgF6", "space_group": "P4/mnc", "property": "orbital make-up of the electronic states", "method": {"name": "r²SCAN, with Löwdin's projections of the states", "program": "our DFT code", "known_error": "In our tests on 61 crystals, our DFT code and VASP agreed within 0.05 eV on a centre and 1 point on a share nine times in ten, but another choice of orbitals often changes a share by 10 to 60% of itself, and typically moves a centre by 0.1 eV, or by 0.3 for an early metal's d and 0.7 for a metal's p."}, "notes": ["Our DFT code projects the states on free atoms' orbitals, made orthogonal by Löwdin's method, and our own script averages over energy, so counts and shares are approximate.", "A shell's centre is the mean energy of the middle 80% of its filled states, over all its element's atoms, and its marks are the means around their 10% and 90% points. Its count includes its share of the bonds, so a formally empty shell has one too.", "What a shell has below the lowest energy that is counted, as in the 2s bands of N, O and F, is left out, so its count can be short.", "Energies are from the valence-band top, and states are counted down to −12 eV. A shell may have gaps between its marks, so its centre is a mean and needn't be a level. Weight in a distant band can pull a mark far out, and the centre too.", "The shares of the highest filled and the lowest empty state are means over any states that are degenerate with them. Those within 0.3 eV can differ, since a flatter band nearby can outweigh that state.", "The remaining notes are on the crystal's structure and ground state.", "r²SCAN puts Cu's and Ag's filled d levels too high, so such a compound's gap is typically 1 to 2 eV too narrow, and can close."], "caution": "Some of these results are doubtful; see the notes after them.", "structure": {"cell": {"a": 6.533, "c": 7.156}, "sites": [["Ag", "8g", 0.1512, 0.6512, 0.25], ["Mg", "2a", 0, 0, 0], ["F", "4e", 0, 0, 0.2719], ["F", "8h", 0.0978, 0.2887, 0]], "relaxed_in": "r²SCAN", "starting_structure": "a calculated one from the Alexandria database"}, "values": {"filled_shells": {"Ag 4d": {"electrons_per_atom": 9.9, "centre_eV": -1.04, "lower_mark_eV": -3.0, "upper_mark_eV": -0.3}, "F 2p": {"electrons_per_atom": 5.7, "centre_eV": -3.53, "lower_mark_eV": -4.7, "upper_mark_eV": -1.3}}, "shares_within_0.3_eV_of_the_valence_band_top_percent": {"Ag 4d": 75, "F 2p": 24, "the rest": 1}, "shares_within_0.3_eV_of_the_conduction_band_bottom_percent": {"Ag 4d": 5, "F 2p": 4, "the rest": 91}, "shares_of_the_highest_filled_state_percent": {"Ag 4d": 70, "F 2p": 29}, "shares_of_the_lowest_empty_state_percent": {"Ag 4d": 6, "F 2p": 1, "the rest": 93}}, "ground_state": {"method": "r²SCAN", "program": "our DFT code", "energy_above_hull_meV_per_atom": 75, "magnetic_order": "none"}, "notes_on_the_results": {"notes": ["The rest of the states lies in shells that aren't named, such as most elements' outer s, or in no orbital, as between the atoms. At the conduction-band bottom it is so large that the named shells are a poor description. Most metals' empty p shells aren't projected on, so their neighbours' counts and shares take in part of that weight."]}, "run_times": {"this_property": ["Our DFT code, r²SCAN single point with density of states (22 atoms, 4×4×4 k-mesh, 648-point k-mesh for the density of states): 19 s on 16 vCPUs (AMD EPYC)."]}}